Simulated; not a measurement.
{"formula": "SrTeS2", "space_group": "C2/c", "property": "Seebeck coefficient against doping and temperature", "of": {"carriers": "holes"}, "method": {"name": "Boltzmann equation at a constant relaxation time, on HSE06's bands with spin–orbit coupling, as our own script fitted them to its levels and r²SCAN's", "program": "The DFT code and BoltzTraP2 26.3.1", "known_error": "In our tests on 16 doped crystals with gaps under 1 eV in r²SCAN, it missed 66 measured coefficients by 20 μV/K in the median, and nine in ten by under 70."}, "notes": ["BoltzTraP2 interpolated the bands from 498 k-points that symmetry leaves distinct, and misses further points near the edges by about 1 meV.", "Each mass is that of one parabolic band with as many holes and the same conductivity or Seebeck coefficient.", "The values without an axis are for grains of all orientations side by side. In so low a symmetry the axes are the conductivity's principal ones, which are found anew at each doping and temperature.", "While one sign of carrier conducts, the coefficient depends on how the relaxation time changes with energy, and not on its length. The second set of values has scattering in proportion to the density of states, which in doped crystals missed measurements by more, nearly always falling short, and sometimes had the wrong sign.", "Doping only moves the Fermi level in the static crystal's bands, which is crude at 10²¹ per cm³. Phonon drag and polarons are left out, and whether the crystal can be so doped or so heated isn't calculated.", "The remaining notes are on the crystal's structure and ground state.", "Without spin–orbit coupling, a narrow gap in r²SCAN+rVV10 of a compound of Sb, Te, Hg or Tl can be too wide as well as too narrow."], "caution": "Some of these results are doubtful; see the notes after them.", "structure": {"cell": {"a": 8.267, "b": 7.835, "c": 7.735, "beta": 116.31}, "sites": [["Sr", "4e", 0, 0.1553, 0.25], ["Te", "4e", 0, 0.6555, 0.25], ["S", "8f", 0.2536, 0.0473, 0.6568]], "relaxed_in": "r²SCAN+rVV10", "starting_structure": "a calculated one from the Alexandria database"}, "values": {"net_doping_per_cm3": [1e+18, 1e+19, 1e+20, 1e+21], "seebeck_coefficient_microvolt_per_K": {"300 K": [714, 516, 318, 124], "600 K": [765, 567, 368, 168], "900 K": [778, 593, 394, 194]}, "seebeck_coefficient_with_scattering_by_density_of_states_microvolt_per_K": {"300 K": [670, 472, 278, 110], "600 K": [749, 550, 353, 160], "900 K": [608, 586, 389, 193]}, "seebeck_coefficient_by_axis_microvolt_per_K": {"best conducting": {"300 K": [715, 516, 319, 123], "600 K": [762, 564, 365, 164], "900 K": [773, 588, 389, 188]}, "second": {"300 K": [714, 516, 319, 124], "600 K": [763, 565, 366, 166], "900 K": [775, 590, 392, 191]}, "third": {"300 K": [705, 507, 311, 137], "600 K": [807, 609, 412, 223], "900 K": [832, 644, 446, 249]}}, "conductivity_over_relaxation_time_1e18_per_ohm_m_s": {"300 K": [0.019, 0.18, 1.8, 16], "600 K": [0.014, 0.14, 1.4, 13], "900 K": [0.012, 0.11, 1.1, 10]}, "conductivity_over_relaxation_time_by_axis_1e18_per_ohm_m_s": {"best conducting": {"300 K": [0.028, 0.28, 2.8, 25], "600 K": [0.021, 0.21, 2.1, 19], "900 K": [0.017, 0.17, 1.7, 15]}, "second": {"300 K": [0.025, 0.25, 2.5, 22], "600 K": [0.019, 0.19, 1.9, 17], "900 K": [0.015, 0.15, 1.5, 14]}, "third": {"300 K": [0.0028, 0.028, 0.27, 2.2], "600 K": [0.0024, 0.024, 0.24, 2.4], "900 K": [0.0025, 0.025, 0.25, 2.5]}}, "undoped_seebeck_coefficient_microvolt_per_K": {"900 K": -588}, "undoped_seebeck_coefficient_with_scattering_by_density_of_states_microvolt_per_K": {"900 K": -794}, "undoped_seebeck_coefficient_by_axis_microvolt_per_K": {"best conducting": {"900 K": -580}, "second": {"900 K": -610}, "third": {"900 K": -470}}, "undoped_conductivity_over_relaxation_time_1e18_per_ohm_m_s": {"900 K": 0.0026}, "undoped_conductivity_over_relaxation_time_by_axis_1e18_per_ohm_m_s": {"best conducting": {"900 K": 0.0037}, "second": {"900 K": 0.0036}, "third": {"900 K": 0.00044}}, "undoped_carriers_of_each_sign_per_cm3": {"900 K": 3.7e+16}, "fermi_level_below_the_valence_band_top_eV": {"300 K": [-0.15, -0.09, -0.03, 0.05], "600 K": [-0.36, -0.24, -0.12, 0.01], "900 K": [-0.58, -0.4, -0.22, -0.03]}, "conductivity_mass_in_electron_masses": {"300 K": [1.5, 1.5, 1.5, 1.7], "600 K": [2.0, 2.0, 2.0, 2.2], "900 K": [2.5, 2.5, 2.5, 2.7]}, "seebeck_mass_in_electron_masses": {"300 K": [5.5, 5.5, 5.5, 4.7], "600 K": [4.1, 4.1, 4.1, 3.6], "900 K": [3.4, 3.4, 3.3, 3.1]}, "highest_power_factor_over_relaxation_time_1e10_W_per_m_K2_s": {"300 K": 29, "600 K": 37, "900 K": 40}, "doping_at_that_power_factor_per_cm3": {"300 K": 5e+20, "600 K": 8e+20, "900 K": 1e+21}, "seebeck_coefficient_at_that_power_factor_microvolt_per_K": {"300 K": 179, "600 K": 189, "900 K": 194}, "gap_of_these_bands_eV": 1.45}, "ground_state": {"method": "r²SCAN+rVV10", "program": "dft", "energy_above_hull_meV_per_atom": 67, "magnetic_order": "none"}, "notes_on_the_results": {"notes": ["The bands are r²SCAN's, corrected by a fit to HSE06's own levels at 46 k-points. Near the edges the fit misses a point that is left out of it by about 2 meV, on average.", "The bands have a gap of 1.45 eV, against a gap of 0.93 eV in r²SCAN with spin–orbit coupling.", "Within 0.3 eV of their top, the valence bands have maxima at the zone-boundary point k = (0.5, 0.5, −0.5) (2 valleys), at a point near k = (0.93, 0.01, −0.6) (2 valleys, 0.01 eV lower), at Γ (one valley, 0.10 eV lower) and at the zone-boundary point k = (0.5, 0.5, −0.5) (2 valleys, 0.16 eV lower). Here k is in the reciprocal axes of the conventional cell. Valleys with a barrier of under 15 meV between them count as one.", "The undoped crystal's own electrons and holes change the coefficient by 10 μV/K or more up to 10¹⁸ per cm³ at 900 K, and the second set's often at heavier doping and lower temperature too. Those values hang on the gap, and on giving electrons and holes the same relaxation time.", "The undoped values hang on the gap, and the coefficient above all on the assumption that electrons and holes have the same relaxation time. At 900 K they hold only for a perfect crystal, since a real one's defects can outnumber so few carriers. At 900 K the coefficient can be tens of μV/K off, since the sums count no state over 18 kT from the Fermi level. At 300 and 600 K the gap is too wide for the sums to give them.", "The highest power factor is sought among the dopings of 10¹⁷ to 10²¹ per cm³ that give the coefficient the carriers' own sign, and leave the Fermi level within 0.5 eV of the gap. At 900 K it is still rising at one of those limits."]}, "run_times": {"this_property": ["r²SCAN single point, 2 runs (8 atoms): 11 s (45 k-points) and 17 s (192 k-points) on 4 vCPUs (AMD EPYC).", "r²SCAN single point with band energies (8 atoms, 128 k-points, bands at 150 k-points): 14 s on 16 vCPUs (AMD EPYC).", "r²SCAN single point with band energies, 3 runs (8 atoms, 128 k-points): from 12 s (bands at 15 k-points) to 15 s (bands at 41 k-points) on 4 vCPUs (AMD EPYC), summing to 41 s.", "r²SCAN+SOC single point with band energies, 8 runs (8 atoms, 100 k-points): from 21 s (bands at 20 k-points) to 61 s (bands at 101 k-points) on 16 vCPUs (Intel Xeon), summing to 5.0 min.", "Gaussian-process model of a hybrid's correction to the bands, 3 runs: 1 s each on 4 vCPUs (AMD EPYC), summing to 3 s.", "HSE06+SOC single point with band energies, 2 runs (8 atoms, 3×3×3 k-mesh, light settings): 1.8 min (bands at 20 k-points) and 1.9 min (bands at 16 k-points) on 16 vCPUs (Intel Xeon).", "BoltzTraP2, band interpolation and Boltzmann transport (8 atoms, 7 bands, 498 irreducible k-points): 14 s on 4 vCPUs (AMD EPYC).", "BoltzTraP2, band interpolation and search for valleys (8 atoms, 7 bands, 498 irreducible k-points): 13 s on 4 vCPUs (AMD EPYC).", "Together these used 2.5 vCPU-hours."]}}